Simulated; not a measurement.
{"property": "how strain changes a point defect's energies", "host": "zinc-blende ZnSe", "formula": "ZnSe", "defect": "Li on a site of Zn paired with Li on a site of Zn", "symbol": "Li_Zn–Li_Zn", "method": "Plane-wave PAW DFT, in a supercell of 256 sites with one k-point away from Γ, Gaussian smearing of 0.01 eV and no symmetry, at 0 K and without vibrations, dispersion or spin–orbit coupling. Each charge starts from its own lowest site, structure and spin, which a search of many sites, rebonded shapes and random moves had found in r²SCAN and HSE06, without strain and with an older build. HSE06 relaxed the atoms to 0.005 eV/Å without strain, and to 0.01 at each strain of the series. DD-r²SCAN and r²SCAN each moved the atoms again, without strain. Each method has its own lattice and elastic constants, and its cutoff's middle is 390 eV in HSE06, 450 eV in DD-r²SCAN and 450 eV in r²SCAN. DD-r²SCAN is a dielectric-dependent global hybrid on r²SCAN, whose 15.6% of exact exchange is the inverse of r²SCAN's optical permittivity. G₀W₀ gives only the slope of the host's gap, on r²SCAN's orbitals and lattice and among 6×6×6 k-points. Each relaxed cell was searched for lower electronic states. A strained one starts from the unstrained structure and magnetic order, so another form may come lower under strain. Dipoles come from the stress less the perfect supercell's, averaged over the defect's own symmetry. Charged formation energies have Kumagai and Oba's correction, with r²SCAN's static permittivity and its slope in the strain. Their dipoles take the band edge's own slope, in place of the program's estimated offset.", "known_error": "Against measurements, and as a share of their mean size, HSE06 missed the volumes of 12 dopants in Si, Ge, GaAs and diamond by 20% on average, the pressure shifts of 16 levels in Si, Ge, GaAs and InP by 19%, and the traceless dipoles of 6 defects in Si and diamond by 26%, with every clear sign right. Most of those levels' shifts are largely the band's own. No other host was checked, and so no oxide or nitride.", "definitions": "Strain and stress are positive in tension. The conventional cell's a lies along x and its b in the plane of x and y, and tensors are listed as xx, yy, zz, yz, xz and xy. The elastic dipole is minus the formation energy's slope in the strain, with the atoms' chemical potentials fixed. The relaxation volume is that energy's slope in the pressure, where 1 Å³ is 6.24 meV/GPa. It's the crystal's change of volume at a fixed number of sites. An atom's listed neighbours are only its nearest, and may leave out bonds that are over about a tenth longer. A charged defect's values depend on where its electrons go, and have the Fermi level tied to the valence band's top unless they name the conduction band. Where a strain splits either edge, dipoles and slopes take its mean, while the series takes the highest valence state and the lowest conduction one. Under biaxial strain the crystal is a film on the named plane with a free face, and under uniaxial stress a bar along the named direction with free sides, both by linear elasticity. Slopes are for the printed orientation under each equivalent plane or direction. The series takes at each sign the one that lowers the energy most, as if the defect could turn. Each charge is oriented and turned by itself, so the difference of two charges' printed slopes needn't be a level's.", "notes": ["At the charge -2: In the search this pair lay above its separated parts at every Fermi level, so it isn't bound, and would last only while they can't move."], "host_crystal": {"space_group": "F-43m", "a_b_c_Å": {"HSE06": [5.701, 5.701, 5.701], "DD-r²SCAN": [5.664, 5.664, 5.664], "r²SCAN": [5.667, 5.667, 5.667]}, "volume_per_atom_Å3": {"HSE06": 23.16, "DD-r²SCAN": 22.71, "r²SCAN": 22.74}, "bulk_modulus_GPa": {"HSE06": 62, "DD-r²SCAN": 67, "r²SCAN": 65}, "elastic_constants_in_HSE06_GPa": {"C11": 87, "C12": 50, "C44": 40}, "band_gap_eV": {"HSE06": 2.34, "DD-r²SCAN": 2.82, "r²SCAN": 1.88}, "gap_under_pressure_meV_per_GPa": {"HSE06": 72.1, "DD-r²SCAN": 69.9, "r²SCAN": 65.6, "G₀W₀": 77.5}, "dipole_to_add_per_unit_charge_for_the_conduction_band_in_HSE06_eV": [4.5, 4.5, 4.5, 0.0, 0.0, 0.0]}, "states": [{"charge": 0, "net_spin_μB": 0, "structure_in_HSE06": {"point_group_within_0.04_Å": "m", "in_words": "One Li has 3 Se at 2.42 to 2.45 Å, and lies 0.24 Å from a site of Zn, which in the perfect crystal has 4 neighbours at a mean 2.47 Å. One Li has 4 Se at 2.38 to 2.53 Å, and lies 0.49 Å from a site of Zn, which in the perfect crystal has 4 neighbours at a mean 2.47 Å. The host's other largest moves are Se by 0.87 Å, Se by 0.85 Å and Zn by 0.58 Å.", "nearest_atoms_Å": ["Li 1.46 0.15 1.46", "Li -1.46 -0.15 -1.46", "Se 0.02 -1.20 -3.00", "Se -3.00 -1.20 0.02", "Se 2.78 -1.13 -0.13", "Se -0.13 -1.13 2.78", "Se 2.75 1.77 2.75", "Se -0.64 2.08 -0.64", "Se -2.34 2.05 -2.34", "Zn -4.66 -0.04 -4.66"]}, "Bader_charges_and_volumes_in_HSE06": "Li +0.87 e and 4.2 Å³; Li +0.86 e and 3.7 Å³; the perfect host's Se -0.86 e and 31.6 Å³; the perfect host's Zn +0.86 e and 14.7 Å³", "elastic_dipole_eV": {"HSE06": [4.4, 9.5, 4.4, 0.7, -3.9, 0.7], "DD-r²SCAN": [4.4, 9.7, 4.4, 0.7, -4.4, 0.7], "r²SCAN": [4.1, 9.3, 4.1, 0.6, -4.5, 0.6]}, "relaxation_volume_Å3": {"HSE06": 15.7, "DD-r²SCAN": 14.8, "r²SCAN": 14.4}, "slopes_of_the_formation_energy": {"meV_per_%_of_biaxial_strain": {"(0 0 1), (1 0 0)": {"HSE06": -88, "DD-r²SCAN": -89, "r²SCAN": -86}, "(0 1 0)": {"HSE06": 20, "DD-r²SCAN": 26, "r²SCAN": 27}}, "meV_per_%_of_strain_under_uniaxial_stress": {"[1 1 0], [0 1 1]": {"HSE06": -51, "DD-r²SCAN": -51, "r²SCAN": -50}, "[1 -1 0], [0 1 -1]": {"HSE06": -37, "DD-r²SCAN": -39, "r²SCAN": -37}, "[1 0 -1]": {"HSE06": -29, "DD-r²SCAN": -31, "r²SCAN": -30}, "[1 0 1]": {"HSE06": 49, "DD-r²SCAN": 57, "r²SCAN": 58}}}}, {"charge": -2, "net_spin_μB": 0, "structure_in_HSE06": {"point_group_within_0.04_Å": "mm2", "in_words": "One Li has 4 Se at 2.44 to 2.50 Å, and lies on a site of Zn, which in the perfect crystal has 4 neighbours at a mean 2.47 Å. A second has the same distances.", "nearest_atoms_Å": ["Li -1.41 0.00 1.41", "Li 1.41 0.00 -1.41", "Se 0.00 -1.41 0.00", "Se 2.87 -1.41 -2.87", "Se -2.87 -1.41 2.87", "Se -0.01 1.47 -2.85", "Se 0.01 1.47 2.85", "Se -2.85 1.47 -0.01", "Se 2.85 1.47 0.01"]}, "Bader_charges_and_volumes_in_HSE06": "Li +0.87 e and 3.6 Å³; Li +0.87 e and 3.6 Å³", "elastic_dipole_eV": {"HSE06": [-0.3, 0.0, -0.3, 0.0, 0.2, 0.0], "DD-r²SCAN": [-0.2, 0.1, -0.2, 0.0, 0.2, 0.0], "r²SCAN": [-0.3, 0.0, -0.3, 0.0, 0.2, 0.0]}, "relaxation_volume_Å3": {"HSE06": -0.6, "DD-r²SCAN": -0.2, "r²SCAN": -0.5}, "relaxation_volume_with_the_Fermi_level_at_the_conduction_band_Å3": {"HSE06": -23.7, "DD-r²SCAN": -22.6, "r²SCAN": -21.5}, "slopes_of_the_formation_energy": {"meV_per_%_of_biaxial_strain": {"(0 0 1), (1 0 0)": {"HSE06": 0, "DD-r²SCAN": -2, "r²SCAN": -1}, "(0 1 0)": {"HSE06": 6, "DD-r²SCAN": 5, "r²SCAN": 7}}, "meV_per_%_of_strain_under_uniaxial_stress": {"[1 1 0], [1 -1 0], [0 1 1], [0 1 -1]": {"HSE06": 0, "DD-r²SCAN": -1, "r²SCAN": 0}, "[1 0 -1]": {"HSE06": 5, "DD-r²SCAN": 5, "r²SCAN": 5}, "[1 0 1]": {"HSE06": 1, "DD-r²SCAN": 1, "r²SCAN": 1}}}}], "levels": [{"transition": "(0/-2)", "above_the_valence_band_eV": {"HSE06": 0.58, "DD-r²SCAN": 0.59, "r²SCAN": 0.09}, "growth_of_its_distance_from_the_valence_band_meV_per_GPa": {"HSE06": -51, "DD-r²SCAN": -47, "r²SCAN": -46}, "growth_of_its_distance_from_the_conduction_band_meV_per_GPa": {"HSE06": 123, "DD-r²SCAN": 117, "r²SCAN": 112}}], "agreement_of_the_methods": "Each of the defect's volumes and slopes has 3 methods. Of the 10 that aren't close to zero, they agree on every sign, and their range is a median 9% of the largest size. They agree on the order of the charges' volumes.", "series_in_HSE06": {"hydrostatic_pressure": {"volume_change_%": [-1.5, 0.0, 1.5], "pressure_GPa": [0.97, 0.0, -0.9], "band_gap_eV": [2.405, 2.338, 2.271], "charge_0": {"change_in_formation_energy_meV": [86, 0, -97], "mean_distance_from_Li_to_its_3_nearest_Se_Å": [2.421, 2.432, 2.445], "mean_distance_from_Li_to_its_4_nearest_Se_Å": [2.432, 2.449, 2.466]}, "charge_-2": {"change_in_formation_energy_meV": [-10, 0, -1], "mean_distance_from_Li_to_its_4_nearest_Se_Å": [2.461, 2.485, 2.509]}, "(0/-2)_above_the_valence_band_eV": [0.533, 0.581, 0.629]}, "biaxial_strain_on_(0 0 1)_unless_another_is_named": {"strain_%": [-2.0, -1.0, 0.0, 1.0, 2.0], "stress_GPa": [-1.68, -0.82, 0.0, 0.77, 1.49], "volume_change_per_unit_strain": 0.85, "band_gap_eV": [2.349, 2.346, 2.338, 2.247, 2.16], "rise_of_the_valence_top_beyond_its_mean_slope_meV": [60, 28, 0, 51, 98], "what_spin–orbit_coupling_would_add_to_that_rise_meV": [1, 0, 0, -23, -39], "charge_0": {"plane": ["(0 1 0)", "(0 1 0)", null, "(0 0 1)", "(0 0 1)"], "change_in_formation_energy_meV": [-74, -28, 0, -93, -196], "mean_distance_from_Li_to_its_3_nearest_Se_Å": [2.424, 2.426, 2.432, 2.44, 2.449], "mean_distance_from_Li_to_its_4_nearest_Se_Å": [2.438, 2.443, 2.449, 2.461, 2.473]}, "charge_-2": {"plane": ["(0 1 0)", "(0 1 0)", null, "(0 0 1)", "(0 0 1)"], "change_in_formation_energy_meV": [-151, -68, 0, -107, -214], "mean_distance_from_Li_to_its_4_nearest_Se_Å": [2.462, 2.473, 2.485, 2.499, 2.514]}, "(0/-2)_above_the_valence_band_eV": [0.542, 0.561, 0.581, 0.574, 0.572]}, "uniaxial_stress_along_[1 1 0]_unless_another_is_named": {"strain_%": [-1.0, 0.0, 1.0], "stress_GPa": [-0.81, 0.0, 0.78], "volume_change_per_unit_strain": 0.43, "band_gap_eV": [2.31, 2.338, 2.292], "rise_of_the_valence_top_beyond_its_mean_slope_meV": [45, 0, 26], "what_spin–orbit_coupling_would_add_to_that_rise_meV": [-20, 0, -5], "charge_0": {"direction": ["[1 0 1]", null, "[1 1 0]"], "change_in_formation_energy_meV": [-54, 0, -55], "mean_distance_from_Li_to_its_3_nearest_Se_Å": [2.432, 2.432, 2.439], "mean_distance_from_Li_to_its_4_nearest_Se_Å": [2.451, 2.449, 2.456]}, "charge_-2": {"direction": ["[1 0 -1]", null, "[1 1 0]"], "change_in_formation_energy_meV": [-97, 0, -54], "mean_distance_from_Li_to_its_4_nearest_Se_Å": [2.48, 2.485, 2.492]}, "(0/-2)_above_the_valence_band_eV": [0.559, 0.581, 0.582]}}, "run_times": ["HSE06 relaxation and search for lower states of the perfect supercell, in the DFT code (256 atoms): 89 s on one H100.", "HSE06 relaxation and search for lower states, in the DFT code, 2 runs (256 atoms): 98 to 108 s each on one H100.", "HSE06 relaxations and searches for lower states under strain of the perfect supercell, in the DFT code, 6 runs (256 atoms): 170 to 333 s each on one H100.", "HSE06 relaxations and searches for lower states under strain, in the DFT code, 2 runs (256 atoms): 690 to 721 s each on one H100.", "DD-r²SCAN relaxation and search for lower states of the perfect supercell, in the DFT code (256 atoms): 132 s on one H100.", "DD-r²SCAN relaxation and search for lower states, in the DFT code, 2 runs (256 atoms): 139 to 146 s each on one H100.", "r²SCAN relaxation and search for lower states of the perfect supercell, in the DFT code (256 atoms): 343 s on 32 vCPUs (Intel Xeon).", "r²SCAN relaxation and search for lower states, in the DFT code, 2 runs (256 atoms): 477 to 691 s each on 32 vCPUs (Intel Xeon 6975P-C)."]}